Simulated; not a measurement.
{"formula": "CaV2(PO4)3", "space_group": "C2", "property": "band gap and magnetic moments under pressure", "method": {"name": "r²SCAN+U (U = 1 eV on V), from cells of slightly less and more volume with the shape and atoms relaxed, at 0 K", "program": "dft", "known_error": "In our tests of r²SCAN on nine mostly stiff crystals without moments, the gap's dE/d ln V was on average 1.0 eV from the measured one and its dE/dP 7 meV per GPa, though a soft crystal's error per GPa can be many times that, and those tests say nothing of a magnet's slopes."}, "notes": ["The remaining notes are on the crystal's structure and ground state.", "In our tests on oxides, the gap in r²SCAN with a U missed measured ones by 0.5 eV on average, and was about as often too wide as too narrow.", "r²SCAN+U can choose the wrong magnetic order, or give one to a crystal that really has none.", "With a U, an order of the d orbitals can distort a crystal far more than it really does."], "values": {"gap_slope_with_pressure_meV_per_GPa": -7.4, "gap_slope_with_log_volume_eV": 1.04, "least_direct_gap_slope_with_log_volume_eV": 1.01, "log_moment_slope_with_log_volume": 0.26, "hydrostatic_bulk_modulus_GPa": 140}, "structure": {"cell": {"a": 14.792, "b": 8.54, "c": 8.753, "beta": 124.6}, "sites": [["Ca", "4c", 0.249, 0, 0.2469], ["V", "4c", 0.1037, 0.0015, 0.8116], ["V", "4c", 0.1049, 0.5007, 0.3164], ["P", "2a", 0, 0.2118, 0], ["P", "2b", 0, 0.2881, 0.5], ["P", "4c", 0.1443, 0.6463, 0.9991], ["P", "4c", 0.1436, 0.8577, 0.5003], ["O", "4c", 0.0363, 0.9115, 0.3215], ["O", "4c", 0.0445, 0.5808, 0.8207], ["O", "4c", 0.0605, 0.1876, 0.6772], ["O", "4c", 0.0698, 0.3068, 0.1765], ["O", "4c", 0.0808, 0.1029, 0.9908], ["O", "4c", 0.0879, 0.3878, 0.5076], ["O", "4c", 0.1479, 0.619, 0.1728], ["O", "4c", 0.1502, 0.9043, 0.6757], ["O", "4c", 0.1531, 0.6793, 0.505], ["O", "4c", 0.1542, 0.8264, 0.9872], ["O", "4c", 0.2361, 0.9351, 0.4978], ["O", "4c", 0.2448, 0.5751, 0.011]], "relaxed_in": "r²SCAN+U (U = 1 eV on V)", "starting_structure": "a guess, made by putting other elements into another crystal's structure, and relaxing or resizing it with learned potentials"}, "ground_state": {"method": "r²SCAN+U", "program": "dft", "energy_above_hull_meV_per_atom": 1, "band_gap_eV": 0.45, "magnetic_order": "antiferromagnetic"}, "notes_on_the_results": {"notes": ["With 2% less and more volume (steps of 0.02 in ln V), and the shape and atoms relaxed, in the same magnetic order, the pressure changes by +2.92 and −2.66 GPa, which is a bulk modulus of 140 GPa. Each 1% of volume changes a by 0.32%, b by 0.32% and c by 0.36%, and the angles too.", "The r²SCAN+U gap changes by −20 meV when squeezed and by +22 meV when stretched, so dE/d ln V is 1.04 eV and dE/dP is −7.4 meV per GPa.", "The least direct gap changes by −19 meV when squeezed and by +21 meV when stretched, so its dE/d ln V is 1.01 eV and its dE/dP is −7.3 meV per GPa.", "The integral of the spin density's size, which is 0.18 μB per atom, changes by −0.49% when squeezed and by +0.53% when stretched, so d ln m/d ln V is 0.26.", "The remaining notes are on the crystal's structure and ground state.", "The crystal's structure is within 0.1 Å of space group R32.", "The crystal's relaxation began in space group R-3c with 36 atoms in the primitive cell, and didn't keep that symmetry."]}, "run_times": {"this_property": ["r²SCAN+U relaxation in a fixed cell, 7 runs (72 atoms, 64 k-points, spin-polarised): from 88 s (1 step) to 10 min (9 steps) on 16 vCPUs (AMD EPYC), summing to 45 min.", "r²SCAN+U single point with band energies, 3 runs (72 atoms, 64 k-points, bands at 32 k-points, spin-polarised): 2.3 to 3.0 min each on 16 vCPUs (AMD EPYC), summing to 8.0 min.", "Together these used 14 vCPU-hours."]}}